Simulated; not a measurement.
{"material": "amorphous SiO₂/largely crystalline HfO₂ with an oxide layer of 75% Y and 25% Nb", "family": "dipole layers between amorphous silica and largely crystalline hafnia", "design": {"dopant": "Nb", "codopant": "Y", "share": 75}, "added_cations_1e14_per_cm2": {"Nb": 1.81, "Y": 5.44}, "method": "Learned potentials made this structure. NEP89 quenched the two films, and PET-MAD relaxed them, and then, with every mass set to 25 u, melted the middle of the stack at 5000 K, held it at 3200 K for 4.5 ps, cooled it to 1400 K in 9 ps and then to 100 K, and relaxed it. r²SCAN at 500 eV (PAW, Γ point, dipole correction) then relaxed it for up to 12 steps, towards 0.12 eV/Å. Atoms tagged 0 stayed where the potentials put them, and those tagged 2 moved as one body. The undoped stacks' and crystalline oxides' values were calculated beforehand in the DFT code, with the same PAW files. A threshold shift is the vacuum step of a blank, which is the same stack with a layer of HfO₂, less this stack's.", "check_against_measurements": "This method missed its check: for six elements, differences between mean shifts were 0.32 V off, where 0.25 was allowed and predicting no change gives 0.44. That supports a large change's direction, and not its size. The other quantities are unchecked. No measured shift was compared for Nb. Measured with Y alone, in other stacks: −0.14 V for 0.1 nm of its oxide, and −0.22 V for 0.7 nm (Zheng et al., IEEE Transactions on Electron Devices, 2022).", "limits": "There is no silicon channel, gate metal or fixed charge, and the layer was put at the interface by hand. The potentials have no explicit long-range electrostatics. PET-MAD's energies favour large dipoles more than r²SCAN's do, so it probably exaggerates differences between layers. The slab's free faces can set its gap. The melt's height is fixed by an assumed volume for each oxide, which the added thickness mostly repeats.", "note": "This is one small glass. Its step scatters from glass to glass by 0.6 to 1.2 V, depending on the layer, so only the mean of many is a prediction. A state's shares are as the DFT code divides it among the atoms, and another division would give other shares.", "zero_of_the_shifts": "The blank only adds HfO₂ to HfO₂, which should shift nothing, yet its vacuum step lies 0.26 ± 0.05 V from that of the stack with no layer, for an unknown cause. So the zero of these shifts is unsure by about that much, and those from the blank were mostly more negative than the measured ones.", "threshold_shift_of_all_cells_V": {"mean": -0.374, "standard_error": 0.071, "cells": 128, "mean_from_the_stack_with_no_layer": -0.109}, "r2SCAN": {"vacuum_step_hafnia_less_silica_eV": -1.386, "slab_gap_eV": 4.144, "highest_filled_state_shares": {"Si": 0.01, "O": 0.95, "Hf": 0.01, "Y": 0.03, "Nb": 0.01}, "lowest_empty_state_shares": {"Si": 0.01, "O": 0.34, "Hf": 0.02, "Y": 0.06, "Nb": 0.57}, "threshold_shift_V": -0.589, "largest_force_left_eV_per_angstrom": 0.306, "dopants": {"Nb": {"effective_coordination_number": 4.41, "oxygen_bond_angstrom": 1.914, "share_of_its_oxygens_on_Si": 0.3, "share_of_its_oxygens_on_Hf": 0.2}, "Y": {"effective_coordination_number": 5.63, "oxygen_bond_angstrom": 2.263, "share_of_its_oxygens_on_Si": 0.32, "share_of_its_oxygens_on_Hf": 0.48}}, "Si_O_Si_bridges": 44, "oxygens_on_one_Si": 8, "O_O_bonds": 0}, "structure_from_the_learned_potentials": {"cell_angstrom": [10.5, 10.5, 30.0], "elements": "Si Si O O O Si O Si Si O O Si O O Si O O O O O O Si O O Si Si Si Si O O O Si O O O O Si O Si O O O O O Si O O O Si O O Si O Si O O Si O O O Si O Si O O O O O Si O Si O O O O Hf O Hf O Hf O O Hf O Hf Hf O O Hf O O O Hf O Hf O Hf O O O Hf O Hf O Hf Hf O Hf O O O O O O O O O O O O Hf O O O O Hf Hf O O Hf O O O Hf Hf Hf O Hf O O Hf O O O O Y Y Y O O Y O O O Y Nb O Nb Y O O O O O O O", "tags": "0110110001000111101101101011110110011101111111001001001110100000110001002121111122221222211212122111112211122121112121212212121212222122211122111111111111111111111111", "positions_angstrom": [[5.265, 9.789, 6.502], [7.535, 5.776, 9.515], [10.359, 8.981, 12.285], [4.364, 3.748, 6.906], [8.567, 5.232, 10.622], [1.331, 9.062, 12.913], [2.082, 4.79, 7.557], [4.171, 7.804, 8.515], [0.012, 1.104, 7.228], [4.302, 9.989, 11.991], [4.382, 6.175, 8.234], [0.307, 8.926, 6.237], [2.952, 1.602, 7.711], [0.19, 3.511, 13.6], [8.998, 9.173, 11.429], [9.028, 5.844, 15.104], [6.908, 5.737, 12.558], [5.263, 8.869, 7.879], [9.584, 2.78, 10.993], [7.752, 8.366, 12.169], [6.665, 4.502, 9.027], [3.955, 8.443, 11.616], [1.8, 2.936, 9.44], [0.81, 10.486, 6.34], [8.353, 1.857, 11.58], [8.231, 9.89, 6.474], [1.782, 9.363, 15.8], [6.678, 7.178, 11.866], [2.653, 4.263, 12.511], [1.889, 0.112, 12.752], [0.596, 0.721, 8.727], [6.274, 5.214, 13.961], [2.475, 8.129, 12.183], [3.448, 6.298, 5.866], [4.139, 8.991, 5.575], [6.162, 6.593, 14.786], [3.168, 0.658, 11.899], [7.211, 4.191, 14.807], [2.056, 1.378, 9.044], [1.817, 8.249, 16.992], [9.27, 8.384, 10.04], [8.644, 0.251, 11.274], [6.605, 6.891, 10.273], [5.024, 4.18, 13.607], [9.903, 4.326, 10.585], [3.861, 1.993, 12.486], [1.498, 8.148, 5.446], [10.365, 4.466, 9.033], [1.165, 4.73, 12.99], [6.758, 9.815, 5.815], [2.825, 8.132, 7.656], [6.013, 3.308, 9.949], [8.307, 6.558, 8.326], [2.994, 7.885, 6.049], [3.991, 8.089, 10.067], [2.769, 0.699, 10.318], [4.099, 3.618, 12.376], [8.932, 0.849, 6.865], [7.062, 2.366, 10.712], [9.318, 9.075, 5.548], [3.603, 5.219, 7.126], [0.397, 2.699, 7.118], [4.455, 2.186, 7.513], [5.073, 0.924, 6.676], [4.9, 3.91, 10.989], [0.448, 5.053, 11.562], [5.297, 2.321, 8.912], [10.45, 8.149, 7.655], [1.056, 3.74, 8.227], [5.183, 7.688, 12.395], [9.045, 8.014, 8.485], [8.076, 9.159, 7.907], [2.147, 5.658, 24.494], [3.857, 9.815, 18.765], [9.143, 5.658, 24.491], [9.197, 8.287, 18.912], [7.312, 7.172, 18.82], [3.926, 5.892, 20.479], [0.498, 7.048, 18.813], [7.534, 0.492, 20.433], [9.136, 2.848, 24.55], [2.142, 0.407, 24.5], [0.394, 1.699, 24.128], [0.398, 0.446, 22.545], [9.047, 3.174, 19.415], [9.15, 9.537, 23.031], [9.148, 0.409, 24.502], [0.393, 3.172, 22.742], [3.895, 6.948, 24.127], [0.718, 0.001, 16.021], [5.594, 7.159, 20.587], [5.645, 8.098, 24.554], [7.366, 5.884, 20.411], [5.64, 0.407, 24.487], [2.023, 8.409, 19.1], [7.403, 0.44, 22.544], [2.146, 4.285, 23.023], [0.38, 4.249, 19.097], [2.212, 4.534, 20.893], [8.799, 2.35, 15.774], [5.767, 3.505, 18.523], [5.632, 10.069, 20.789], [9.14, 4.283, 23.025], [7.381, 5.694, 22.544], [0.441, 5.825, 20.425], [3.758, 0.559, 20.409], [9.18, 1.783, 20.878], [5.638, 4.288, 23.027], [2.147, 2.85, 24.551], [9.162, 6.98, 20.519], [2.145, 8.1, 24.553], [0.35, 9.617, 18.947], [2.038, 1.782, 20.273], [4.476, 1.967, 19.215], [7.4, 8.418, 22.742], [10.294, 1.745, 18.65], [5.64, 5.656, 24.505], [9.148, 9.752, 20.871], [3.883, 0.438, 22.539], [5.683, 8.089, 17.021], [5.646, 9.529, 23.023], [5.638, 2.848, 24.551], [2.129, 9.769, 20.823], [3.896, 8.414, 22.734], [7.448, 9.687, 18.888], [3.89, 1.698, 24.12], [2.244, 3.368, 18.978], [3.892, 3.162, 22.726], [5.728, 4.559, 20.808], [7.394, 6.947, 24.129], [0.398, 8.418, 22.732], [0.4, 5.695, 22.54], [7.388, 3.168, 22.732], [0.312, 0.585, 20.354], [0.398, 6.952, 24.122], [2.147, 9.536, 23.025], [3.899, 5.691, 22.543], [5.724, 8.503, 18.995], [2.439, 2.244, 17.331], [2.184, 7.052, 20.649], [7.391, 1.701, 24.123], [9.15, 8.098, 24.554], [5.505, 5.177, 17.149], [9.068, 4.522, 20.936], [2.261, 5.242, 17.172], [0.544, 6.44, 16.099], [4.23, 0.879, 17.01], [0.362, 1.924, 16.592], [3.284, 9.91, 15.581], [10.487, 4.165, 16.269], [6.821, 1.927, 14.968], [7.631, 4.593, 18.701], [1.263, 8.57, 14.452], [3.627, 6.954, 15.464], [5.06, 8.618, 14.985], [3.859, 6.136, 17.044], [9.192, 7.649, 17.05], [9.304, 4.01, 14.843], [7.392, 6.42, 16.666], [5.665, 2.513, 16.829], [3.822, 7.202, 18.72], [5.767, 0.135, 15.414], [1.174, 5.846, 14.099], [7.213, 2.132, 19.287], [3.929, 4.509, 18.967], [8.038, 2.086, 13.124]]}, "structure_after_r2SCAN": {"cell_angstrom": [10.5, 10.5, 30.0], "elements": "Si Si O O O Si O Si Si O O Si O O Si O O O O O O Si O O Si Si Si Si O O O Si O O O O Si O Si O O O O O Si O O O Si O O Si O Si O O Si O O O Si O Si O O O O O Si O Si O O O O Hf O Hf O Hf O O Hf O Hf Hf O O Hf O O O Hf O Hf O Hf O O O Hf O Hf O Hf Hf O Hf O O O O O O O O O O O O Hf O O O O Hf Hf O O Hf O O O Hf Hf Hf O Hf O O Hf O O O O Y Y Y O O Y O O O Y Nb O Nb Y O O O O O O O", "tags": "0110110001000111101101101011110110011101111111001001001110100000110001002121111122221222211212122111112211122121112121212212121212222122211122111111111111111111111111", "positions_angstrom": [[5.265, 9.789, 6.502], [7.558, 5.764, 9.516], [10.402, 8.981, 12.326], [4.364, 3.748, 6.906], [8.601, 5.207, 10.619], [1.388, 9.089, 12.929], [2.082, 4.79, 7.557], [4.171, 7.804, 8.515], [0.012, 1.104, 7.228], [4.331, 10.061, 11.964], [4.382, 6.175, 8.234], [0.307, 8.926, 6.237], [2.952, 1.602, 7.711], [0.519, 3.28, 13.72], [9.082, 9.141, 11.387], [9.196, 6.024, 15.336], [6.938, 5.795, 12.463], [5.263, 8.869, 7.879], [9.595, 2.73, 11.007], [7.806, 8.398, 12.139], [6.665, 4.502, 9.027], [3.997, 8.508, 11.609], [1.798, 2.937, 9.435], [0.81, 10.486, 6.34], [8.377, 1.724, 11.479], [8.231, 9.89, 6.474], [2.087, 9.424, 15.752], [6.711, 7.238, 11.81], [2.842, 4.472, 12.661], [1.923, 0.14, 12.776], [0.596, 0.721, 8.727], [6.523, 5.222, 13.916], [2.52, 8.172, 12.17], [3.448, 6.298, 5.866], [4.139, 8.991, 5.575], [6.447, 6.576, 14.791], [3.182, 0.719, 11.914], [7.649, 4.19, 14.471], [2.056, 1.378, 9.044], [2.171, 8.348, 16.977], [9.358, 8.292, 10.041], [8.754, 0.181, 11.026], [6.639, 6.925, 10.227], [5.24, 4.17, 13.656], [9.914, 4.263, 10.584], [3.811, 2.071, 12.54], [1.498, 8.148, 5.446], [10.365, 4.466, 9.033], [1.252, 4.581, 13.01], [6.758, 9.815, 5.815], [2.825, 8.132, 7.656], [6.041, 3.291, 9.945], [8.307, 6.558, 8.326], [2.994, 7.885, 6.049], [4.016, 8.111, 10.067], [2.77, 0.738, 10.336], [4.226, 3.667, 12.462], [8.932, 0.849, 6.865], [7.11, 2.325, 10.638], [9.318, 9.075, 5.548], [3.603, 5.219, 7.126], [0.397, 2.699, 7.118], [4.455, 2.186, 7.513], [5.073, 0.924, 6.676], [4.974, 3.89, 11.036], [0.517, 4.867, 11.589], [5.297, 2.321, 8.912], [10.45, 8.149, 7.655], [1.056, 3.74, 8.227], [5.247, 7.778, 12.379], [9.045, 8.014, 8.485], [8.076, 9.159, 7.907], [2.43, 5.812, 24.456], [4.115, 9.969, 18.719], [9.426, 5.812, 24.453], [9.457, 8.479, 18.946], [7.572, 7.36, 18.848], [4.193, 6.024, 20.442], [0.767, 7.182, 18.761], [7.804, 0.662, 20.388], [9.419, 3.002, 24.512], [2.425, 0.561, 24.462], [0.677, 1.853, 24.09], [0.681, 0.6, 22.507], [9.338, 3.328, 19.339], [9.432, 9.691, 22.993], [9.431, 0.563, 24.464], [0.676, 3.326, 22.704], [4.178, 7.102, 24.088], [1.056, 0.074, 16.039], [5.855, 7.313, 20.592], [5.927, 8.252, 24.516], [7.643, 6.022, 20.39], [5.923, 0.561, 24.449], [2.308, 8.548, 19.091], [7.686, 0.594, 22.506], [2.429, 4.439, 22.985], [0.678, 4.393, 19.102], [2.504, 4.677, 20.86], [9.173, 2.514, 15.692], [6.032, 3.641, 18.47], [5.903, 10.208, 20.748], [9.423, 4.437, 22.987], [7.664, 5.848, 22.506], [0.716, 5.97, 20.394], [4.032, 0.712, 20.364], [9.473, 1.944, 20.806], [5.921, 4.442, 22.989], [2.43, 3.004, 24.513], [9.447, 7.13, 20.507], [2.428, 8.254, 24.514], [0.637, 9.758, 18.925], [2.319, 1.923, 20.21], [4.762, 2.112, 19.18], [7.682, 8.572, 22.704], [10.588, 1.89, 18.568], [5.923, 5.81, 24.467], [9.415, 9.914, 20.819], [4.166, 0.592, 22.501], [5.868, 8.151, 17.015], [5.929, 9.683, 22.985], [5.92, 3.002, 24.513], [2.417, 9.918, 20.789], [4.179, 8.568, 22.696], [7.696, 9.859, 18.852], [4.173, 1.852, 24.082], [2.527, 3.514, 18.922], [4.175, 3.316, 22.688], [6.008, 4.707, 20.775], [7.677, 7.101, 24.09], [0.681, 8.572, 22.694], [0.682, 5.849, 22.501], [7.67, 3.322, 22.694], [0.596, 0.75, 20.297], [0.681, 7.106, 24.084], [2.43, 9.69, 22.987], [4.182, 5.845, 22.505], [5.966, 8.647, 19.014], [2.736, 2.409, 17.266], [2.441, 7.199, 20.631], [7.673, 1.855, 24.084], [9.433, 8.252, 24.516], [5.738, 5.302, 17.106], [9.335, 4.663, 20.884], [2.551, 5.459, 17.14], [0.698, 6.63, 16.264], [4.513, 1.001, 16.923], [0.683, 2.033, 16.475], [3.574, 9.975, 15.455], [10.727, 4.335, 16.45], [7.221, 1.962, 14.979], [7.898, 4.77, 18.646], [1.422, 8.589, 14.479], [3.903, 7.079, 15.351], [5.379, 8.716, 14.928], [4.142, 6.346, 16.978], [9.438, 7.888, 17.08], [9.708, 4.271, 14.902], [7.608, 6.58, 16.741], [5.959, 2.637, 16.787], [4.103, 7.345, 18.737], [6.072, 0.197, 15.483], [0.836, 5.684, 14.109], [7.498, 2.3, 19.248], [4.202, 4.646, 18.933], [8.008, 1.689, 13.015]]}, "run_times": ["melt and quench of 2 cells with the learned potential PET-MAD, 64 runs (166 atoms): 2,129 to 5,341 s each on 4 vCPUs (AMD EPYC, Intel Xeon).", "r²SCAN relaxation, 128 runs (166 atoms): 112 to 781 s each on 16 vCPUs (AMD EPYC, Intel Xeon).", "HSE06 single point, 4 runs (166 atoms): 390 to 720 s each on 16 vCPUs (AMD EPYC, Intel Xeon)."]}